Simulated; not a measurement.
{"formula": "Sc3Co7Zn2", "space_group": "R-3m", "property": "relaxed structure and formation energy", "method": {"name": "r²SCAN", "program": "dft", "known_error": "On magnetic metals in our tests, it missed measured formation enthalpies by 0.08 eV per atom and volumes by 2% on average. Its competing phases and elements may have used any of our builds. Put on one zero, their energies agreed within 0.13 meV per atom in nine of ten, but about one magnetic run in fifty ended in another state."}, "notes": ["A learned potential took the relaxation's first steps, and DFT finished it. No distortion of lower symmetry was looked for, except any that an order of spins or orbitals brings, so the crystal may be unstable against one.", "The hull is built from a list of measured and predicted phases of these elements, in the same method. Most of those were relaxed by a learned potential and then loosely by DFT, which in a few left the potential's cell as it was.", "In our tests the cohesive energies of 22 transition metals missed by 0.4 eV per atom on average, and a compound carries its elements' errors in proportion.", "The states at the Fermi level are averaged over about 0.1 eV.", "A label such as Sc1 counts that element's sites, in the structure's order.", "The formation energy is relative to hcp Sc (ferromagnetic in r²SCAN, unlike the real metal; the moments lower that metal by about 40 meV per Sc atom), ferromagnetic fcc Co (lower in r²SCAN than its usual form) and hcp Zn.", "Our list of phases has no other structure of this formula, so none was compared.", "r²SCAN puts the magnetic metals Cr, Fe and Co too low in energy beside many of their compounds, so one that has been made can seem unstable, most of all where that element is among its competing phases. In our tests, the formation energies of CoSb, Co₂P, Zr₂Co, HfCo₂, FeGe, FeSi and Cr₃Si lay about 0.1 to 0.2 eV per atom above measured ones, but those of Pt's alloys with Cr or Fe (CrPt₃, FePt, FePt₃ and Fe₃Pt) lay about as far below.", "r²SCAN can give a metal moments that are too large, or that the real one lacks, and can choose the wrong order."], "caution": "Some of these results are doubtful; see the notes after them.", "structure": {"cell": {"a": 4.868, "c": 24.188}, "sites": [["Sc", "3a", 0, 0, 0], ["Sc", "6c", 0, 0, 0.1408], ["Co", "3b", 0, 0, 0.5], ["Co", "18h", 0.1659, 0.8341, 0.2484], ["Zn", "6c", 0, 0, 0.3333]], "relaxed_in": "r²SCAN", "before_relaxation": {"source": "a calculated one from the Alexandria database", "space_group": "R-3m", "cell": {"a": 4.904, "c": 23.766}, "sites": [["Sc", "3a", 0, 0, 0], ["Sc", "6c", 0, 0, 0.1403], ["Co", "3b", 0, 0, 0.5], ["Co", "18h", 0.1644, 0.8356, 0.2475], ["Zn", "6c", 0, 0, 0.3342]]}}, "values": {"formation_energy_eV_per_atom": -0.222, "energy_above_hull_meV_per_atom": 19, "cohesive_energy_eV_per_atom": 4.23, "band_gap_eV": 0.0, "states_at_fermi_level_per_eV_per_atom": 0.66, "unenhanced_sommerfeld_coefficient_mJ_per_K2_per_mol_of_atoms": 1.55, "density_g_per_cm3": 6.8, "volume_Å3_per_atom": 13.79, "magnetic_order": "ferromagnetic", "kind_of_order_is_decided_in_this_method": false, "net_moment_μB_per_formula_unit": 8.97, "dimensions_of_bonding": 3, "is_polar": false, "nearest_neighbours_Å": {"Co–Co": 2.42, "Co–Zn": 2.49, "Sc–Co": 2.78, "Sc–Zn": 2.81}, "neighbours": {"Sc1": "6 Zn at 2.81 Å, 12 Co at 3.19 Å and 2 Sc at 3.40 Å", "Sc2": "12 Co (6 at 2.78, 3 at 2.88 and 3 at 2.96 Å) and 4 Sc (3 at 3.08 and 1 at 3.40 Å)", "Co1": "6 Co at 2.43 Å and 6 Sc at 2.88 Å [icosahedron]", "Co2": "5 Co (2 at 2.42, 1 at 2.43 and 2 at 2.45 Å), 2 Zn at 2.49 Å and 5 Sc (2 at 2.78, 1 at 2.96 and 2 at 3.19 Å) [icosahedron]", "Zn": "6 Co at 2.49 Å, 3 Sc at 2.81 Å and 3 Zn at 2.81 Å"}, "lowest_mixture_of_other_formulas": [{"formula": "Sc3Co8Zn", "space_group": "R3m", "share_of_atoms": 0.875, "formation_energy_eV_per_atom": -0.224, "structure_is_from": "OQMD"}, {"formula": "ScZn3", "space_group": "Pnma", "share_of_atoms": 0.125, "formation_energy_eV_per_atom": -0.359, "structure_is_by_analogy": true}], "energy_above_that_mixture_meV_per_atom": 19}, "notes_on_the_results": {"notes": ["The magnetic order is undecided, since the lowest states are too close to rank with confidence."]}, "run_times": {"relaxation_and_ground_state": ["The learned potential PET-OMat, first guess at the structure, which DFT may not use (12 atoms): 13 s on 4 vCPUs (AMD EPYC).", "r²SCAN single point, 2 runs (12 atoms, spin-polarised): 26 s (64 k-points) and 53 s (256 k-points, light settings) on 4 vCPUs (AMD EPYC).", "r²SCAN relaxation, 5 runs (spin-polarised): from 17 s (12 atoms, 256 k-points, 5 steps) to 78 s (12 atoms, 256 k-points, 7 steps) on 16 vCPUs, summing to 3.4 min.", "r²SCAN single point, 4 runs (12 atoms, 256 k-points, light settings): from 8 s to 35 s (spin-polarised) on 4 vCPUs (AMD EPYC), summing to 92 s.", "r²SCAN single point, 18 runs (spin-polarised): from 15 s (12 atoms, 256 k-points, light settings) to 63 s (48 atoms, 64 k-points, light settings) on 16 vCPUs, summing to 10 min.", "r²SCAN single point with band energies (12 atoms, 578 k-points, bands at 154 k-points, spin-polarised): 26 s on 16 vCPUs (AMD EPYC).", "Together these used 3.9 vCPU-hours."]}}